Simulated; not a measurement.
{"formula": "La2MgTiO6", "space_group": "P2_1/c", "property": "band gap", "method": {"name": "HSE06, without phonons or spin–orbit coupling, but for the values that name the coupling", "program": "dft", "known_error": "In our tests on 35 oxides of early transition metals to which it gave over 4 eV, HSE06's gap was always wider than the measured one, mostly an edge of absorption, by 1.0 eV on average."}, "structure": {"cell": {"a": 5.558, "b": 5.588, "c": 9.624, "beta": 125.19}, "sites": [["La", "4e", 0.2562, 0.0323, 0.7495], ["Mg", "2a", 0, 0, 0], ["Ti", "2d", 0.5, 0, 0.5], ["O", "4e", 0.1795, 0.0172, 0.257], ["O", "4e", 0.2632, 0.7084, 0.0403], ["O", "4e", 0.3342, 0.221, 0.042]], "relaxed_in": "r²SCAN", "starting_structure": "a measured one from the Crystallography Open Database"}, "values": {"band_gap_eV": 4.94, "gap_type": "direct", "valence_top_at": "Γ", "conduction_bottom_at": "Γ", "least_direct_gap_eV": 4.94, "band_gap_with_spin_orbit_eV": 4.93}, "ground_state": {"method": "r²SCAN", "program": "dft", "energy_above_hull_meV_per_atom": 0, "band_gap_eV": 3.68, "magnetic_order": "none"}, "notes_on_the_results": {"notes": ["The gap with spin–orbit coupling is HSE06's, less the 0.01 eV that the coupling takes from the gap in r²SCAN on this structure."]}, "run_times": {"this_property": ["HSE06 single point with band energies (20 atoms, 24 k-points, bands at 3 k-points): 87 s on 16 vCPUs (AMD EPYC).", "r²SCAN+SOC single point with band energies (20 atoms, 36 k-points, with a search for the band edges): 5.3 min on 16 vCPUs (Intel Xeon).", "Together these used 1.8 vCPU-hours.", "Of these, the runs added for a study of the band edges with spin–orbit coupling used 85 vCPU-minutes."]}}